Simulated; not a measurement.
{"formula": "TlNCl", "space_group": "Immm", "property": "band gap", "method": {"name": "HSE06, without phonons or spin–orbit coupling, but for the values that name the coupling", "program": "dft"}, "notes": ["HSE06's band edges were sought on its k-mesh, at points where the ground state's bands lie at or near their edges, and where its own levels pointed to a narrower gap. So a place that symmetry doesn't fix is usually taken from those bands, and is only rough.", "The change that spin–orbit coupling makes to the gap is from HSE06 made self-consistent with it.", "In our tests on five halides of Tl or Pb, HSE06's gap with the coupling was 0.4 to 1.0 eV narrower than the measured one.", "Coordinates of k are in the reciprocal axes of the conventional cell."], "values": {"band_gap_eV": 4.05, "gap_type": "indirect", "valence_top_at": "near k = (0, 0.44, 0.83)", "conduction_bottom_at": "zone-boundary point k = (0.5, 0.5, 0)", "least_direct_gap_eV": 4.31, "least_direct_gap_at": "near k = (0, 0.41, 0.92)", "band_gap_with_spin_orbit_eV": 4.02, "least_direct_gap_with_spin_orbit_eV": 4.16}, "structure": {"cell": {"a": 4.192, "b": 4.444, "c": 18.12}, "sites": [["Tl", "4i", 0, 0, 0.3494], ["N", "4g", 0, 0.1231, 0], ["Cl", "4i", 0, 0, 0.1889]], "relaxed_in": "r²SCAN+rVV10", "starting_structure": "a calculated one from the Open Quantum Materials Database"}, "ground_state": {"method": "r²SCAN+rVV10", "program": "dft", "energy_above_hull_meV_per_atom": 48, "band_gap_eV": 3.28, "band_gap_with_spin_orbit_eV": 3.27, "magnetic_order": "none"}, "notes_on_the_results": {"notes": ["The remaining notes are on the crystal's structure and ground state.", "The crystal's relaxation began in space group C2/m with 6 atoms in the primitive cell, and ended within 0.03 Å of the higher symmetry of space group Immm."], "on_the_method": {"known_error": "In our tests on ten ionic halides to which it gave 4 to 6 eV, HSE06 was 1.1 to 2.6 eV narrower than the measured band gap."}}, "run_times": {"this_property": ["HSE06 single point with band energies, 2 runs (6 atoms): 7 s (25 k-points, bands at 3 k-points) and 15 s (35 k-points, bands at 11 k-points) on 16 vCPUs (Intel Xeon).", "HSE06+SOC single point with band energies (6 atoms, 25 k-points, bands at 3 k-points): 48 s on 16 vCPUs (Intel Xeon).", "Together these used 19 vCPU-minutes."]}}